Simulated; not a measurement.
{"formula": "Li4Ra3As4", "space_group": "Immm", "property": "spin–orbit splittings at the band edges", "method": {"name": "r²SCAN with spin–orbit coupling", "program": "dft", "known_error": "In our tests on 11 semiconductors with no atom heavier than tellurium, r²SCAN's split-off energies were typically 5% under the measured ones (in Carrier and Wei, arXiv:cond-mat/0403409), while its gaps are usually too narrow, and its spin splittings have had only one test against measurement (Sakano et al., arXiv:1205.3005)."}, "notes": ["The bands, and so the gap, were made self-consistent with spin–orbit coupling, with no atom moved.", "The crystal has an inversion, which with time reversal keeps every level twofold, so no band's spins are split.", "Coordinates of k are in the reciprocal axes of the conventional cell.", "The remaining notes are on the crystal's structure and ground state.", "Nearly all the compounds of Ra from which the hull is built are copies of like elements' compounds, so a missing competing phase is likelier than usual."], "caution": "The crystal's structure or ground state is in some doubt; see the notes after the results.", "structure": {"cell": {"a": 4.808, "b": 7.289, "c": 16.117}, "sites": [["Li", "8l", 0, 0.306, 0.3206], ["Ra", "2a", 0, 0, 0], ["Ra", "4j", 0.5, 0, 0.3689], ["As", "4h", 0, 0.1714, 0.5], ["As", "4i", 0, 0, 0.2129]], "relaxed_in": "r²SCAN+rVV10", "starting_structure": "a guess, made by putting other elements into another crystal's structure, with its cell estimated from like compounds, by learned potentials and a fit to DFT's volumes"}, "values": {"r²SCAN_gap_without_the_coupling_eV": 0.39, "r²SCAN_gap_with_the_coupling_eV": 0.36, "valence_top_at": "near k = (0, 0.44, 0.01)", "conduction_bottom_at": "near k = (0, 0.49, 0)", "valence_spin_splitting_meV": 0, "valence_spin_splitting_coefficient_α_eV_Å": 0, "conduction_spin_splitting_meV": 0, "conduction_spin_splitting_coefficient_α_eV_Å": 0}, "ground_state": {"method": "r²SCAN+rVV10", "program": "dft", "energy_above_hull_meV_per_atom": 11, "magnetic_order": "none"}, "notes_on_the_results": {"notes": ["Without the coupling, neither edge is a threefold level that lies clear of the other bands, so no split-off energy is given.", "The remaining notes are on the crystal's structure and ground state.", "In r²SCAN+rVV10, a gap as narrow as this crystal's is often half the real one, or less."]}, "run_times": {"this_property": ["r²SCAN single point, 2 runs (11 atoms): 25 s (48 k-points) and 26 s (135 k-points) on 4 vCPUs (Intel Xeon).", "r²SCAN single point with band energies (11 atoms, 96 k-points, bands at 98 k-points): 21 s on 16 vCPUs (Intel Xeon).", "r²SCAN single point with band energies (11 atoms, 96 k-points, bands at 14 k-points): 35 s on 4 vCPUs (Intel Xeon).", "r²SCAN+SOC single point with band energies (11 atoms, 48 k-points, with a search for the band edges over many further k-points): 4.0 min on 16 vCPUs (Intel Xeon).", "Together these used 76 vCPU-minutes."]}}